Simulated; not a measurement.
{"formula": "Ag3Au8In2", "space_group": "Cmmm", "property": "optical response and colour of a metal", "method": {"name": "r²SCAN", "program": "dft", "known_error": "In our tests on 21 metals, its reflectance near 633 nm missed the measured one by 4 percentage points in the median, but by 19 to 28 in copper, TiN and AuAl₂, and in an earlier test by 38 in VN."}, "notes": ["The spectrum is that of independent particles, without local fields or spin–orbit coupling. The free electrons' damping isn't calculated, but taken as 0.1 eV. The transitions between bands are smeared by 0.1 eV, and their lifetimes, which would smooth peaks and dips, are left out.", "A reflectance is a flat surface's at normal incidence, and the colour is that of its mirror reflection in daylight. They and ε are means over polarisations. The film is free-standing and has that mean ε, and the sunlight is AM1.5G. The sphere is far smaller than the wavelength, and a value for a range is a mean over photon energy.", "r²SCAN puts the filled d bands of Ag and Au too high, so any transitions from them begin too low, in a true metal by some tenths of an eV.", "The lowest plasmon is taken as the first energy at which ε₁ rises through zero with an ε₂ under 2, or under 5 if that zero is sharp."], "structure": {"cell": {"a": 7.825, "b": 16.966, "c": 3.926}, "sites": [["Ag", "2a", 0, 0, 0], ["Ag", "4h", 0.2795, 0, 0.5], ["Au", "4j", 0, 0.1251, 0.5], ["Au", "4j", 0, 0.3679, 0.5], ["Au", "8p", 0.2461, 0.3739, 0], ["In", "4i", 0, 0.2474, 0]], "relaxed_in": "r²SCAN", "starting_structure": "a calculated one from the Alexandria database"}, "values": {"unscreened_plasma_energy_of_free_electrons_eV": 6.28, "least_unscreened_plasma_energy_over_polarisations_eV": 6.01, "polarisation_of_plasmon_and_onset": "none, as they are those of the mean ε", "lowest_plasmon_eV": null, "interband_onset_eV": null, "reflectance_percent": {"450 nm": 64, "550 nm": 76, "633 nm": 79, "650 nm": 78}, "permittivity_at_633_nm": {"ε1": -17, "ε2": 11}, "interband_ε2": {"0.5 eV": 100, "0.75 eV": 51, "1 eV": 44, "1.25 eV": 29, "1.5 eV": 17, "2 eV": 10, "3 eV": 5.9, "5 eV": 4.1}, "plasmonic_quality_−ε1/ε2_at_633_nm": 1.5, "colour_CIELAB": {"L*": 90, "a*": -2, "b*": 10, "C*": 10}, "sunlight_absorbed_by_an_opaque_piece_percent": 22, "daylight_through_a_10_nm_film_percent": 35, "width_of_hyperbolic_range_eV": 0.0, "absorption_of_a_small_sphere_in_water_um2_per_um3": {"400 to 700 nm": 26, "700 to 1350 nm": 2.4}, "mean_interband_ε2_from_800_to_2500_nm": 42}, "ground_state": {"method": "r²SCAN", "program": "dft", "energy_above_hull_meV_per_atom": 52, "magnetic_order": "none"}, "notes_on_the_results": {"notes": ["The free electrons' plasma energy is 6.28 eV (6.0 along a, 6.5 along b and 6.3 along c). The mean ε₁ first rises through zero at 7.98 eV, but with an ε₂ of 2.3 that is too damped to count as a plasmon. With such a loss a zero counts only if its width is under a fifth of its energy, and this one's width is more than that energy. The mean ε has no plasmon up to 21 eV.", "The mean ε₂ of the transitions between bands is already over 1 at 0.3 eV, the lowest energy that is looked at, so no onset is given.", "At 633 nm, by axis, ε is −19 + 11i along a, −13 + 14i along b and −20 + 9.2i along c. Depending on the polarisation, it reflects 81% along a, 71% along b and 83% along c, a contrast of 13 points by the unrounded values.", "The absorption of a small sphere of it in water has no strong, clear peak between 0.5 and 5 eV, but rises to 107 μm² per μm³ by 5 eV. The sphere's plasmon needs ε₁ near −3.5 and a small ε₂.", "From 6.26 eV to 8 eV, the highest that is looked at, ε₁ is negative for one polarisation and positive for another, and that is the widest of several such stretches. But to count as hyperbolic it has to be larger in size than ε₂ in both, and no such range is 0.05 eV wide. Within that stretch it comes nearest at 7.96 eV, where ε is −0.13 + 2.1i along a, 0.16 + 2.8i along b and −0.07 + 2.1i along c."]}, "run_times": {"this_property": ["r²SCAN single point with independent-particle optics (13 atoms, 280 k-points, 140-point k-mesh for the optics, 195 bands, k·p interpolation between the k-points): 5.0 min on 4 vCPUs (Intel Xeon)."]}}